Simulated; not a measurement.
{"series": "The Si vacancy on RhSi (MnP type)", "what_changes": "the face", "about": "These values are gathered from the members' own records, and the series may have further members that aren't given here. A pair of members is compared in the methods that have both. The methods disagree on it if two put it in opposite orders, each by more than any stated margin, and it's otherwise too close to tell if one is within that margin. Signs are counted likewise. A percentage is null where the mean size is within the margin. Agreement between methods doesn't show that they're right.", "quantities": [{"quantity": "its migration barrier in the easiest direction, in eV", "methods_and_checks": ["Plane-wave DFT, on the structures of each member's meta-GGA, which began from a learned potential's search. PBEsol and RPBE are single points. A migration barrier is the highest saddle of the lowest route found on which the defect advances without end, over the lowest form that has the same atoms, which needn't lie on that route. The faces are bare and relaxed, and are ideal cuts unless a note says otherwise. A plane's energy here is the mean of an ideal cut's two sides, so a single face of another plane can be lower. This method missed its lab check. The main method differed from 11 measured barriers of a metal's own adatom, on faces of Al, Cu, Ir, Rh and W, by 22% on average (9 too high), and gave no value for 1 more. Our limit for passing is 20%. Vacancies, formation energies and compounds' faces are unchecked."], "members": [{"member": "(001)", "note": "Its cell has 72 sites. In r²SCAN the Rh vacancy on (001) forms for under 0.15 eV, so in equilibrium this face wouldn't stay as it was cut. In r²SCAN the Si adatom on (001) forms for under 0.15 eV, so in equilibrium this face wouldn't stay as it was cut. In r²SCAN the Si vacancy on (001) forms for under 0.15 eV, so in equilibrium this face wouldn't stay as it was cut.", "r²SCAN": 0.93, "PBEsol": 1.09, "RPBE": 0.88}, {"member": "(001), reconstructed in a doubled cell", "note": "Its cell has 96 sites. Its face's top atoms have shifted, to a form that DFT puts under the ideal cut. In r²SCAN the Si vacancy on (001) forms for under 0.15 eV, so in equilibrium this face wouldn't stay in this form.", "r²SCAN": 1.31, "PBEsol": 1.43, "RPBE": 1.21}, {"member": "(010)", "note": "Its cell has 96 sites.", "r²SCAN": 1.34, "PBEsol": 1.42, "RPBE": 1.25}, {"member": "(011)", "note": "Its cell has 112 sites.", "r²SCAN": 1.59, "PBEsol": 1.73, "RPBE": 1.5}, {"member": "(101)", "note": "Its cell has 80 sites. Its face's top atoms have shifted, to a form that DFT puts under the ideal cut. The potential's search left paths untried or unsettled that might be lower across [010].", "r²SCAN": 0.57, "PBEsol": 0.56, "RPBE": 0.51}], "agreement": {"margin": 0.05, "all methods": {"on_each_member's_sign": {"agree": 5, "disagree": 0}, "on_each_pair's_order": {"agree": 9, "disagree": 0, "too_close_to_tell": 1}}, "PBEsol against r²SCAN": {"on_each_member's_sign": {"agree": 5, "disagree": 0}, "on_each_pair's_order": {"agree": 9, "disagree": 0, "too_close_to_tell": 1}, "mean_difference": 0.098, "mean_absolute_difference_as_percent_of_the_mean_size": 8.9, "mean_absolute_difference_in_changes_between_members_as_percent_of_their_mean_size": 16.3}, "RPBE against r²SCAN": {"on_each_member's_sign": {"agree": 5, "disagree": 0}, "on_each_pair's_order": {"agree": 9, "disagree": 0, "too_close_to_tell": 1}, "mean_difference": -0.078, "mean_absolute_difference_as_percent_of_the_mean_size": 6.8, "mean_absolute_difference_in_changes_between_members_as_percent_of_their_mean_size": 5.3}}}, {"quantity": "its activation energy in the easiest direction, with its effective formation from the bulk at the exact composition, in eV", "methods_and_checks": ["Plane-wave DFT, on the structures of each member's meta-GGA, which began from a learned potential's search. PBEsol and RPBE are single points. A migration barrier is the highest saddle of the lowest route found on which the defect advances without end, over the lowest form that has the same atoms, which needn't lie on that route. The faces are bare and relaxed, and are ideal cuts unless a note says otherwise. A plane's energy here is the mean of an ideal cut's two sides, so a single face of another plane can be lower. This method missed its lab check. The main method differed from 11 measured barriers of a metal's own adatom, on faces of Al, Cu, Ir, Rh and W, by 22% on average (9 too high), and gave no value for 1 more. Our limit for passing is 20%. Vacancies, formation energies and compounds' faces are unchecked."], "members": [{"member": "(010)", "note": "Its cell has 96 sites.", "r²SCAN": 2.12, "PBEsol": 2.25, "RPBE": 1.91}, {"member": "(011)", "note": "Its cell has 112 sites.", "r²SCAN": 2.91, "PBEsol": 3.04, "RPBE": 2.66}, {"member": "(101)", "note": "Its cell has 80 sites. Its face's top atoms have shifted, to a form that DFT puts under the ideal cut. The potential's search left paths untried or unsettled that might be lower across [010].", "r²SCAN": 1.44, "PBEsol": 1.54, "RPBE": 1.27}], "agreement": {"margin": 0.05, "all methods": {"on_each_member's_sign": {"agree": 3, "disagree": 0}, "on_each_pair's_order": {"agree": 3, "disagree": 0}}, "PBEsol against r²SCAN": {"on_each_member's_sign": {"agree": 3, "disagree": 0}, "on_each_pair's_order": {"agree": 3, "disagree": 0}, "mean_difference": 0.12, "mean_absolute_difference_as_percent_of_the_mean_size": 5.6, "mean_absolute_difference_in_changes_between_members_as_percent_of_their_mean_size": 2.0}, "RPBE against r²SCAN": {"on_each_member's_sign": {"agree": 3, "disagree": 0}, "on_each_pair's_order": {"agree": 3, "disagree": 0}, "mean_difference": -0.21, "mean_absolute_difference_as_percent_of_the_mean_size": 9.7, "mean_absolute_difference_in_changes_between_members_as_percent_of_their_mean_size": 5.4}}}]}